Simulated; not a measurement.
{"formula": "RbBiS2", "space_group": "R-3m", "property": "spin–orbit splittings at the band edges", "method": {"name": "r²SCAN with spin–orbit coupling", "program": "dft", "known_error": "In our tests on 11 semiconductors with no atom heavier than tellurium, r²SCAN's split-off energies were typically 5% under the measured ones (in Carrier and Wei, arXiv:cond-mat/0403409), while its gaps are usually too narrow, and its spin splittings have had only one test against measurement (Sakano et al., arXiv:1205.3005)."}, "notes": ["The bands, and so the gap, were made self-consistent with spin–orbit coupling, with no atom moved.", "The crystal has an inversion, which with time reversal keeps every level twofold, so no band's spins are split.", "Coordinates of k are in the reciprocal axes of the conventional cell.", "The remaining notes are on the crystal's structure and ground state.", "Without spin–orbit coupling, the gap in r²SCAN+rVV10 of a compound of Pb, Bi or Po can be far wider than the real one, as it is in PbTe and Bi₂Te₃.", "With spin–orbit coupling a gap in r²SCAN+rVV10 is usually too narrow, so it needn't be nearer the real one than the gap without."], "caution": "The crystal's structure or ground state is in some doubt; see the notes after the results.", "values": {"r²SCAN_gap_without_the_coupling_eV": 1.72, "r²SCAN_gap_with_the_coupling_eV": 1.19, "valence_top_at": "near k = (0.22, 0.22, 1.47)", "conduction_bottom_at": "zone-boundary point k = (0, 0, 1.5)", "valence_spin_splitting_meV": 0, "valence_spin_splitting_coefficient_α_eV_Å": 0, "conduction_spin_splitting_meV": 0, "conduction_spin_splitting_coefficient_α_eV_Å": 0}, "measured": ["Measured: band gap 1.36 eV (300 K, thermal gap)."], "structure": {"cell": {"a": 4.131, "c": 23.009}, "sites": [["Rb", "3a", 0, 0, 0], ["Bi", "3b", 0, 0, 0.5], ["S", "6c", 0, 0, 0.2345]], "relaxed_in": "r²SCAN+rVV10", "starting_structure": "a calculated one from the Materials Project"}, "ground_state": {"method": "r²SCAN+rVV10", "program": "dft", "energy_above_hull_meV_per_atom": 0, "magnetic_order": "none"}, "notes_on_the_results": {"notes": ["Without the coupling, neither edge is a threefold level that lies clear of the other bands, so no split-off energy is given.", "The remaining notes are on the crystal's structure and ground state.", "Learned potentials relaxed some other structures of this formula and put them higher, and DFT didn't calculate them, so one may still be lower."]}, "run_times": {"this_property": ["r²SCAN single point, 2 runs (4 atoms): 6 s (100 k-points) and 7 s (392 k-points) on 4 vCPUs (AMD EPYC).", "r²SCAN single point with band energies, 2 runs (4 atoms, 100 k-points): 7 s (bands at 66 k-points) and 8 s (bands at 69 k-points) on 4 vCPUs (AMD EPYC).", "r²SCAN+SOC single point with band energies (4 atoms, 100 k-points, with a search for the band edges over many further k-points): 9 s on 16 vCPUs (AMD EPYC).", "Together these used 4.3 vCPU-minutes."]}}